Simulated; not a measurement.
{"formula": "Rb3UCl7", "space_group": "Cm", "property": "relaxed structure and formation energy", "method": {"name": "r²SCAN+U (U = 1 eV on uranium)", "program": "dft", "known_error": "On oxides and halides of Ce and uranium in our tests, it missed measured formation enthalpies by 0.04 eV per atom on average."}, "notes": ["A learned potential took the relaxation's first steps, and DFT finished it. No distortion of lower symmetry was looked for, except any that an order of spins or orbitals brings, so the crystal may be unstable against one.", "The values with spin–orbit coupling rest on a further run, with no atom moved and the spins started along c. All the others leave it out.", "The hull is built from a list of measured and predicted phases of these elements, in the same method. Most of those were relaxed by a learned potential and then loosely by DFT, which in a few left the potential's cell as it was.", "The energies of the metals with a U, and of O₂, F₂ and Cl₂, each have a shift that is fitted to measured formation enthalpies.", "A label such as Rb1 counts that element's sites, in the structure's order.", "The formation energy is relative to bcc Rb, uranium's fitted energy and Cl₂'s fitted energy.", "Our list of phases has no other structure of this formula, so none was compared.", "The moments on uranium are the spins alone, without the orbital moment, which opposes the spin and is usually as large or larger. The real moments on uranium, and their order, may be quite different, or they may vanish.", "Uranium has no stable isotope, so this crystal is radioactive.", "The formation energy isn't corrected for spin–orbit coupling.", "In our tests on UO₂, CeO₂ and CeF₃, the gap in r²SCAN+U was about 1 to 3 eV too narrow (against the measured gaps in Chen and Kaltsoyannis, J. Phys. Chem. C 126, 11426, 2022; Lukens et al., Chemical Science, 2023; and Itoh et al., Journal of Luminescence, 2009).", "With spin–orbit coupling a gap in r²SCAN+U is usually too narrow, so it needn't be nearer the real one than the gap without.", "r²SCAN+U can choose the wrong magnetic order, or give one to a crystal that really has none."], "caution": "Some of these results are doubtful; see the notes after them.", "structure": {"cell": {"a": 11.059, "b": 10.233, "c": 8.399, "beta": 126.76}, "sites": [["Rb", "2a", 0, 0, 0], ["Rb", "4b", -0.0111, 0.2726, 0.4108], ["U", "2a", 0.4456, 0, 0.8599], ["Cl", "2a", 0.1524, 0, 0.4851], ["Cl", "2a", 0.2972, 0, 0.0182], ["Cl", "2a", 0.6275, 0, 0.7518], ["Cl", "4b", 0.135, 0.3343, 0.1662], ["Cl", "4b", 0.3773, 0.246, 0.7041]], "relaxed_in": "r²SCAN+U (U = 1 eV on uranium)", "before_relaxation": {"source": "a calculated one from the Alexandria database", "space_group": "Cm", "cell": {"a": 11.174, "b": 10.55, "c": 8.411, "beta": 127.04}, "sites": [["Rb", "2a", 0, 0, 0], ["Rb", "4b", 0.0001, 0.2697, 0.4328], ["U", "2a", 0.4515, 0, 0.8794], ["Cl", "2a", 0.1614, 0, 0.5046], ["Cl", "2a", 0.306, 0, 0.0387], ["Cl", "2a", 0.628, 0, 0.7645], ["Cl", "4b", 0.1443, 0.3417, 0.1817], ["Cl", "4b", 0.3843, 0.2411, 0.7216]]}}, "values": {"formation_energy_eV_per_atom": -2.197, "energy_above_hull_meV_per_atom": 30, "band_gap_eV": 1.77, "gap_is_direct": true, "least_direct_gap_eV": 1.77, "density_g_per_cm3": 3.24, "volume_Å3_per_atom": 34.61, "magnetic_order": "ferromagnetic", "kind_of_order_is_decided_in_this_method": false, "net_moment_μB_per_formula_unit": 2.0, "band_gap_with_spin_orbit_eV": 1.54, "dimensions_of_bonding": 3, "is_polar": true, "nearest_neighbours_Å": {"U–Cl": 2.66, "Rb–Cl": 3.18}, "neighbours": {"Rb1": "7 Cl at 3.20 to 3.66 Å", "Rb2": "7 Cl at 3.18 to 3.52 Å", "U": "7 Cl (2 at 2.66, 4 at 2.73 and 1 at 2.86 Å)", "Cl1, Cl2, Cl3, Cl4 and Cl5": "1 U at 2.66 to 2.86 Å and 3 Rb at 3.18 to 3.66 Å"}, "lowest_mixture_of_other_formulas": [{"formula": "Rb2UCl6", "space_group": "P-3m1", "share_of_atoms": 0.818, "formation_energy_eV_per_atom": -2.231, "structure_is_by_analogy": true}, {"formula": "RbCl", "space_group": "Fm-3m", "share_of_atoms": 0.182, "formation_energy_eV_per_atom": -2.213, "structure_is_from": "the Materials Project"}], "energy_above_that_mixture_meV_per_atom": 30}, "notes_on_the_results": {"notes": ["The magnetic order is undecided, since the lowest states are too close to rank with confidence. The spins lie 7.5 Å or more apart and hardly couple, so they would be paramagnetic at all but the lowest temperatures.", "Occupations of the f shells' natural orbitals, out of 1 for each spin, with U = 1 eV on uranium: U, majority 1.00 × 2, 0.12, 0.10, 0.08, 0.05, 0.04 and minority 0.09, 0.07, 0.06, 0.05, 0.04, 0.02 × 2. These 5f orbitals are found without spin–orbit coupling, which would mix them, so the real states are combinations of them.", "The electrons with a U may settle in several states, and this is the lowest that a search found in this cell.", "The band gap is direct, at the zone-boundary point k = (0, 0, 0.5). Both edges of the gap belong to the majority spin. Here k is in the reciprocal axes of the conventional cell."]}, "run_times": {"relaxation_and_ground_state": ["The learned potential PET-OMat, first guess at the structure, which DFT may not use (11 atoms): 10 s on 4 vCPUs (AMD EPYC).", "r²SCAN+U single point, 10 runs (11 atoms): from 23 s (3×3×3 k-mesh, light settings) to 2.2 min (3×3×3 k-mesh, spin-polarised) on 4 vCPUs (Intel Xeon), summing to 9.4 min.", "r²SCAN+U single point, 8 runs (spin-polarised): from 23 s (22 atoms, 16 k-points, light settings) to 4.4 min (22 atoms, 64 k-points) on 16 vCPUs (Intel Xeon), summing to 9.4 min.", "r²SCAN+U search for the lowest filling of the orbitals, 2 runs (11 atoms, 2×2×2 k-mesh, spin-polarised, light settings): 31 s to 7.3 min each on 4 vCPUs (Intel Xeon).", "r²SCAN+U relaxation (11 atoms, 3×3×3 k-mesh, spin-polarised, 6 steps): 95 s on 16 vCPUs (Intel Xeon).", "r²SCAN+U single point with band energies, 2 runs (11 atoms, 128 k-points, spin-polarised): 1.8 min (bands at 81 k-points) and 1.8 min (bands at 35 k-points) on 16 vCPUs (Intel Xeon).", "r²SCAN+U single point with band energies (11 atoms, 16 k-points, bands at 15 k-points, spin-polarised): 91 s on 4 vCPUs (Intel Xeon).", "r²SCAN+U+SOC single point with band energies, 2 runs (11 atoms, 16 k-points): 2.1 min (bands at 15 k-points) and 7.1 min (with a search for the band edges over many further k-points) on 16 vCPUs.", "Together these used 7.6 vCPU-hours."]}}